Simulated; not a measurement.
{"material": "amorphous Be₁O₀.₆₁N₀.₂₆ on InGaSb₂", "family": "amorphous insulators on silicon, germanium and other cubic channels", "design": {"channel": "InGaSb2", "host": "Be", "guest": null, "share": 0.3, "nitrogen": 0.3}, "what": "one periodic stack of amorphous Be₁O₀.₆₁N₀.₂₆ and InGaSb₂(001), with two interfaces", "formula": "Be129Ga24In24N36O87Sb40", "method": "A stack is periodic, with two abrupt interfaces on InGaSb₂(001), and has no native oxide, interlayer, hydrogen or fixed charge. Both of the channel's faces end in Ga and In. The insulator has just enough extra anions to take the electrons of the faces' cut bonds. The channel is an unstrained, ordered cell of eight atoms, and not a random alloy. The insulator was melted and quenched between the faces by the learned potential PET-MAD, with every mass set to 25 u, under restraints that keep the channel whole, its back bonds free of anions, the anions apart and the film unpolarised. Then r²SCAN relaxed it for up to about eight steps at one k-point, with the channel's inner planes held, and lined up the two sides by the potentials at their atoms. The insulator's edges are medians over 6 cells of the glass alone, which PET-MAD quenched and r²SCAN relaxed. They are from PBE0 with 1/ε∞ of exact exchange, in one snapshot of PET-MAD's zero-point and 300 K vibrations. The channel's edges are HSE06's at r²SCAN's lattice, with the valence edge raised as spin–orbit coupling raises r²SCAN's. The code is our DFT code, but for the channel's lattice and spin–orbit shift and the glass's ε∞, which are VASP's.", "check_against_measurements": {"summary": "This method failed its check, against internal photoemission from one group on 12 channels and photoemission from seven groups on silicon. Between channels, a change in the insulator's conduction edge over the channel's valence edge was 0.68 eV off (root mean square), where 0.5 was allowed and predicting no change gives 0.70. A change of insulator was 0.69 eV off for electrons, against 0.64, and 0.87 for holes, against 0.92. Without silica, both were about twice as far off as predicting no change. Against internal photoemission, the conduction edges of insulators other than silica lay 0.5 eV too low on silicon, on average, and 0.5 eV too high on germanium. Barriers for holes were 0.7 eV too high on average, and Al₂O₃'s and HfO₂'s on silicon 0.9 to 2.3 eV too high. Nine of the alloy channels weren't compared, SiGe among them. The channel's gap, which the barrier for electrons subtracts, is unchecked, as are the density, the permittivity and the bonds.", "properties": {}}, "caveats": ["The potential feels no long-range field, and it sets where the ions near the interface end up, and so the interface's dipole. Melting eight pairs again in r²SCAN moved their mean barriers by up to 0.7 eV, and the standard errors leave that out.", "A stack has a gap if r²SCAN gives it over 0.3 eV at its one k-point. The others are averaged in, and the mean is unsound if they are the majority.", "By our own rule, a cell is partly crystallised if its cations' strongest Bragg peak is over half a perfect crystal's. Glassy ones have 0.15 to 0.4 of it, and some lie between.", "The hybrid's gaps of these glasses can miss those of real films by about 2 eV either way. Silica's is 9.9 eV against a measured 8.9 (Afanas'ev and Stesmans, 2000)."], "caution": "Some of these results are doubtful; see the notes after them.", "this_stack": {"electron_barrier_ev": 3.98, "hole_barrier_ev": 2.484, "r2scan_gap_at_one_k_point_ev": 0.886}, "mean_of_all_stacks": {"electron_barrier_ev": 3.756, "hole_barrier_ev": 2.709, "percent_with_a_gap": 90.0}, "partly_crystallised": false, "strongest_bragg_peak_of_the_cations": 0.1, "mean_atom_of_the_channel_faces": {"bonds_to_insulator_anions": 1.75, "bonds_to_insulator_cations": 0.125, "bonds_along_the_face": 0.0, "share_with_under_four_bonds": 0.312}, "largest_force_left_ev_angstrom": 0.107, "quench_ps": 15.0, "structure_from_learned_potential": {"lattice_angstrom": [[12.697, 0.0, 0.0], [0.0, 12.697, 0.0], [0.0, 0.0, 31.734]], "sites_fractional": [["Ga", 0.0059, 0.0138, 0.4885], ["In", 0.3102, 0.2809, 0.4978], ["Ga", 0.9939, 0.4854, 0.5027], ["In", 0.283, 0.7689, 0.4894], ["Ga", 0.4902, 0.0055, 0.4878], ["In", 0.7685, 0.3108, 0.5047], ["Ga", 0.4985, 0.4783, 0.502], ["In", 0.7144, 0.6632, 0.5156], ["Sb", 0.1246, 0.3659, 0.4552], ["Sb", 0.3859, 0.1348, 0.4405], ["Sb", 0.1154, 0.8691, 0.4479], ["Sb", 0.3954, 0.6169, 0.4474], ["Sb", 0.6162, 0.3733, 0.4451], ["Sb", 0.8709, 0.1406, 0.453], ["Sb", 0.6219, 0.8576, 0.4579], ["Sb", 0.8799, 0.621, 0.4548], ["Ga", 0.0022, 0.2518, 0.4015], ["In", 0.2482, 0.9991, 0.3978], ["Ga", 0.9907, 0.7409, 0.3999], ["In", 0.246, 0.4972, 0.4015], ["Ga", 0.508, 0.2532, 0.3947], ["In", 0.7429, 0.9934, 0.4035], ["Ga", 0.5062, 0.7545, 0.4002], ["In", 0.7529, 0.5026, 0.3998], ["Sb", 0.1164, 0.125, 0.3501], ["Sb", 0.3836, 0.375, 0.3501], ["Sb", 0.1164, 0.625, 0.3501], ["Sb", 0.3836, 0.875, 0.3501], ["Sb", 0.6164, 0.125, 0.3501], ["Sb", 0.8836, 0.375, 0.3501], ["Sb", 0.6164, 0.625, 0.3501], ["Sb", 0.8836, 0.875, 0.3501], ["Ga", 0.0, 0.0, 0.3001], ["In", 0.25, 0.25, 0.3001], ["Ga", 0.0, 0.5, 0.3001], ["In", 0.25, 0.75, 0.3001], ["Ga", 0.5, 0.0, 0.3001], ["In", 0.75, 0.25, 0.3001], ["Ga", 0.5, 0.5, 0.3001], ["In", 0.75, 0.75, 0.3001], ["Sb", 0.1164, 0.375, 0.2501], ["Sb", 0.3836, 0.125, 0.2501], ["Sb", 0.1164, 0.875, 0.2501], ["Sb", 0.3836, 0.625, 0.2501], ["Sb", 0.6164, 0.375, 0.2501], ["Sb", 0.8836, 0.125, 0.2501], ["Sb", 0.6164, 0.875, 0.2501], ["Sb", 0.8836, 0.625, 0.2501], ["Ga", 0.0, 0.25, 0.2001], ["In", 0.25, 0.0, 0.2001], ["Ga", 0.0, 0.75, 0.2001], ["In", 0.25, 0.5, 0.2001], ["Ga", 0.5, 0.25, 0.2001], ["In", 0.75, 0.0, 0.2001], ["Ga", 0.5, 0.75, 0.2001], ["In", 0.75, 0.5, 0.2001], ["Sb", 0.1164, 0.125, 0.15], ["Sb", 0.3836, 0.375, 0.15], ["Sb", 0.1164, 0.625, 0.15], ["Sb", 0.3836, 0.875, 0.15], ["Sb", 0.6164, 0.125, 0.15], ["Sb", 0.8836, 0.375, 0.15], ["Sb", 0.6164, 0.625, 0.15], ["Sb", 0.8836, 0.875, 0.15], ["Ga", 0.0009, 0.0038, 0.1008], ["In", 0.2484, 0.2526, 0.0993], ["Ga", 0.9993, 0.501, 0.0995], ["In", 0.2503, 0.7515, 0.0985], ["Ga", 0.5024, 0.997, 0.0998], ["In", 0.7495, 0.2535, 0.0979], ["Ga", 0.5031, 0.4992, 0.0991], ["In", 0.7498, 0.7487, 0.0995], ["Sb", 0.1108, 0.3736, 0.0472], ["Sb", 0.3878, 0.1268, 0.0497], ["Sb", 0.1269, 0.8959, 0.0507], ["Sb", 0.4004, 0.6419, 0.0481], ["Sb", 0.6345, 0.3967, 0.0473], ["Sb", 0.8989, 0.1364, 0.0481], ["Sb", 0.6106, 0.8686, 0.0467], ["Sb", 0.8936, 0.6361, 0.0496], ["Ga", 0.0204, 0.2407, 0.9864], ["In", 0.2234, 0.0524, 0.9978], ["Ga", 0.9948, 0.7894, 0.0026], ["In", 0.2784, 0.4866, 0.0129], ["Ga", 0.5329, 0.2396, 0.0103], ["In", 0.7937, 0.9617, 0.0162], ["Ga", 0.5254, 0.7391, 0.9841], ["In", 0.7415, 0.5683, 0.9913], ["Be", 0.4653, 0.4706, 0.8689], ["O", 0.6299, 0.7317, 0.7058], ["Be", 0.1293, 0.512, 0.6677], ["Be", 0.176, 0.5549, 0.8221], ["N", 0.6991, 0.9423, 0.8323], ["Be", 0.5169, 0.7558, 0.6062], ["O", 0.0654, 0.973, 0.9378], ["O", 0.9359, 0.2197, 0.577], ["N", 0.2842, 0.6955, 0.6597], ["Be", 0.5086, 0.5665, 0.7901], ["Be", 0.0108, 0.9058, 0.8191], ["O", 0.8212, 0.3484, 0.6161], ["Be", 0.687, 0.8268, 0.5891], ["N", 0.4522, 0.2422, 0.6118], ["Be", 0.876, 0.0108, 0.633], ["Be", 0.7282, 0.6692, 0.6103], ["N", 0.0196, 0.6907, 0.8784], ["O", 0.0785, 0.8017, 0.6586], ["Be", 0.4771, 0.0442, 0.8812], ["Be", 0.6687, 0.865, 0.721], ["Be", 0.0915, 0.7563, 0.911], ["O", 0.086, 0.9736, 0.7909], ["O", 0.4024, 0.0384, 0.7662], ["N", 0.2194, 0.6773, 0.8276], ["O", 0.3753, 0.7571, 0.8668], ["Be", 0.7693, 0.3637, 0.7914], ["N", 0.4025, 0.389, 0.5321], ["Be", 0.1704, 0.8758, 0.6487], ["O", 0.6264, 0.1544, 0.9779], ["Be", 0.0737, 0.8141, 0.7591], ["N", 0.19, 0.5314, 0.7698], ["Be", 0.6592, 0.9046, 0.8806], ["Be", 0.0344, 0.9441, 0.5853], ["Be", 0.0784, 0.3025, 0.7009], ["O", 0.1181, 0.3898, 0.6695], ["Be", 0.4611, 0.4803, 0.6957], ["Be", 0.2165, 0.6712, 0.7748], ["O", 0.8351, 0.7625, 0.8271], ["Be", 0.479, 0.5489, 0.6162], ["O", 0.1341, 0.1525, 0.6013], ["Be", 0.4906, 0.2224, 0.8437], ["O", 0.1061, 0.6014, 0.6956], ["N", 0.5989, 0.0576, 0.6113], ["Be", 0.4671, 0.9307, 0.7633], ["O", 0.5182, 0.485, 0.8258], ["Be", 0.1734, 0.9205, 0.9257], ["N", 0.4779, 0.356, 0.6899], ["O", 0.5459, 0.8564, 0.5728], ["O", 0.2751, 0.9573, 0.9473], ["O", 0.5239, 0.4886, 0.9113], ["Be", 0.0077, 0.5597, 0.8763], ["O", 0.4989, 0.1011, 0.84], ["O", 0.6462, 0.7472, 0.7929], ["Be", 0.3798, 0.9141, 0.9318], ["O", 0.165, 0.3741, 0.9277], ["Be", 0.4235, 0.2087, 0.9279], ["O", 0.0629, 0.5515, 0.547], ["O", 0.8404, 0.2624, 0.7877], ["Be", 0.1405, 0.4127, 0.7747], ["Be", 0.7667, 0.9501, 0.9229], ["Be", 0.9634, 0.8332, 0.6805], ["O", 0.6733, 0.3264, 0.5579], ["N", 0.9575, 0.313, 0.9412], ["O", 0.6523, 0.9926, 0.92], ["Be", 0.3737, 0.6145, 0.6772], ["Be", 0.9462, 0.4287, 0.737], ["O", 0.9272, 0.072, 0.7389], ["O", 0.1653, 0.9235, 0.6003], ["O", 0.6854, 0.4091, 0.6944], ["Be", 0.8249, 0.4574, 0.648], ["N", 0.0066, 0.2219, 0.6738], ["Be", 0.3381, 0.0058, 0.6606], ["Be", 0.2539, 0.7979, 0.8578], ["Be", 0.8363, 0.7788, 0.9379], ["Be", 0.8782, 0.6542, 0.6458], ["Be", 0.6968, 0.9268, 0.7817], ["Be", 0.9452, 0.9593, 0.9434], ["Be", 0.7937, 0.1499, 0.9007], ["O", 0.9727, 0.6344, 0.6174], ["O", 0.5844, 0.7991, 0.8746], ["O", 0.0059, 0.524, 0.9282], ["Be", 0.2813, 0.4149, 0.919], ["O", 0.2834, 0.1729, 0.5469], ["Be", 0.9901, 0.6479, 0.9347], ["Be", 0.2203, 0.8194, 0.5773], ["Be", 0.3567, 0.7998, 0.6605], ["N", 0.5844, 0.5584, 0.7488], ["O", 0.8843, 0.9506, 0.6757], ["Be", 0.7872, 0.1863, 0.7579], ["Be", 0.6895, 0.7347, 0.8882], ["Be", 0.9267, 0.3478, 0.5758], ["O", 0.6385, 0.3487, 0.7737], ["Be", 0.4311, 0.8789, 0.5536], ["Be", 0.8135, 0.8736, 0.8501], ["Be", 0.7991, 0.3628, 0.7094], ["O", 0.821, 0.435, 0.7529], ["Be", 0.7232, 0.0362, 0.6056], ["Be", 0.0252, 0.538, 0.5959], ["O", 0.9264, 0.9442, 0.8485], ["N", 0.8505, 0.7593, 0.6729], ["N", 0.8878, 0.8692, 0.9732], ["Be", 0.046, 0.4094, 0.934], ["Be", 0.6044, 0.2268, 0.7694], ["Be", 0.8684, 0.4127, 0.8532], ["N", 0.795, 0.6643, 0.7468], ["Be", 0.6944, 0.3386, 0.6075], ["Be", 0.0867, 0.5699, 0.7408], ["O", 0.3541, 0.5301, 0.7103], ["Be", 0.7545, 0.5313, 0.8615], ["Be", 0.598, 0.3347, 0.6761], ["Be", 0.9819, 0.2567, 0.8942], ["N", 0.1633, 0.3274, 0.811], ["N", 0.6174, 0.6453, 0.9615], ["Be", 0.6405, 0.0573, 0.739], ["N", 0.3102, 0.2314, 0.9054], ["Be", 0.6078, 0.3968, 0.8224], ["Be", 0.4236, 0.125, 0.8], ["O", 0.5771, 0.2984, 0.8541], ["Be", 0.3937, 0.1467, 0.6366], ["Be", 0.1666, 0.6038, 0.5603], ["Be", 0.5929, 0.8259, 0.824], ["Be", 0.2166, 0.2337, 0.5798], ["Be", 0.1045, 0.7189, 0.8413], ["N", 0.6211, 0.5315, 0.5263], ["O", 0.6274, 0.4506, 0.6115], ["O", 0.2844, 0.574, 0.5575], ["O", 0.4085, 0.4412, 0.609], ["N", 0.7835, 0.9247, 0.6039], ["Be", 0.0785, 0.3819, 0.8439], ["O", 0.0096, 0.4086, 0.6059], ["O", 0.5083, 0.2962, 0.9492], ["Be", 0.2856, 0.3063, 0.7967], ["O", 0.9045, 0.415, 0.684], ["Be", 0.2875, 0.1656, 0.8596], ["N", 0.5131, 0.5717, 0.6654], ["N", 0.7722, 0.7353, 0.5688], ["Be", 0.4314, 0.1115, 0.7293], ["Be", 0.5649, 0.6256, 0.7059], ["O", 0.649, 0.2555, 0.6433], ["Be", 0.1678, 0.7091, 0.693], ["Be", 0.9195, 0.0542, 0.8725], ["Be", 0.3617, 0.0883, 0.5661], ["Be", 0.2038, 0.2539, 0.9334], ["Be", 0.9025, 0.2247, 0.8262], ["O", 0.6358, 0.7415, 0.6233], ["O", 0.977, 0.5399, 0.7547], ["O", 0.5925, 0.944, 0.749], ["Be", 0.0347, 0.7442, 0.6098], ["O", 0.8982, 0.3969, 0.5309], ["Be", 0.2076, 0.0457, 0.6015], ["Be", 0.0114, 0.121, 0.5752], ["O", 0.4508, 0.8183, 0.9451], ["Be", 0.2823, 0.8365, 0.7266], ["Be", 0.4702, 0.807, 0.8944], ["O", 0.8202, 0.1293, 0.852], ["Be", 0.3886, 0.8845, 0.8406], ["O", 0.0932, 0.5014, 0.8496], ["O", 0.2721, 0.8956, 0.8264], ["O", 0.2032, 0.0909, 0.8418], ["O", 0.2217, 0.3554, 0.5844], ["N", 0.7701, 0.8349, 0.901], ["Be", 0.6908, 0.3181, 0.8729], ["Be", 0.317, 0.4499, 0.5692], ["O", 0.0211, 0.1631, 0.8027], ["O", 0.4256, 0.9351, 0.8848], ["Be", 0.8728, 0.5372, 0.9231], ["O", 0.1562, 0.535, 0.6205], ["Be", 0.4369, 0.7682, 0.7772], ["N", 0.9614, 0.3278, 0.8515], ["Be", 0.6348, 0.246, 0.9439], ["O", 0.3519, 0.4369, 0.9585], ["N", 0.1386, 0.1675, 0.9629], ["N", 0.7377, 0.2599, 0.9156], ["Be", 0.6049, 0.5781, 0.9179], ["O", 0.9905, 0.0427, 0.6173], ["Be", 0.5387, 0.9832, 0.5787], ["Be", 0.7726, 0.7613, 0.7851], ["N", 0.185, 0.7627, 0.741], ["O", 0.6627, 0.9003, 0.6726], ["N", 0.4449, 0.0068, 0.5427], ["N", 0.3649, 0.2354, 0.8261], ["Be", 0.0889, 0.1356, 0.8447], ["Be", 0.4658, 0.4156, 0.9421], ["O", 0.0664, 0.7272, 0.9575], ["O", 0.3481, 0.4305, 0.8763], ["Be", 0.1971, 0.9857, 0.817], ["Be", 0.6389, 0.4457, 0.7402], ["Be", 0.0484, 0.1425, 0.6387], ["O", 0.856, 0.0373, 0.9219], ["O", 0.4197, 0.6549, 0.7942], ["Be", 0.7241, 0.0712, 0.8226], ["O", 0.0483, 0.3454, 0.7464], ["N", 0.7817, 0.8784, 0.7487], ["Be", 0.664, 0.6611, 0.758], ["O", 0.0365, 0.7864, 0.809], ["Be", 0.6418, 0.4481, 0.5626], ["O", 0.4805, 0.102, 0.9246], ["Be", 0.589, 0.7971, 0.6642], ["Be", 0.078, 0.0943, 0.9267], ["Be", 0.8289, 0.3417, 0.938], ["Be", 0.0616, 0.273, 0.7899], ["O", 0.7969, 0.4591, 0.9458], ["Be", 0.8566, 0.7783, 0.7287], ["Be", 0.9192, 0.1681, 0.7053], ["Be", 0.4403, 0.3365, 0.5775], ["O", 0.4861, 0.2098, 0.753], ["Be", 0.5664, 0.182, 0.6177], ["N", 0.7682, 0.5783, 0.648], ["O", 0.4699, 0.8131, 0.6487], ["O", 0.2754, 0.9012, 0.6763], ["N", 0.7405, 0.4114, 0.8408], ["O", 0.4633, 0.6502, 0.5887], ["O", 0.9773, 0.8361, 0.5845], ["O", 0.6837, 0.613, 0.8824], ["N", 0.6854, 0.1267, 0.7768], ["Be", 0.7897, 0.8747, 0.6564], ["Be", 0.0115, 0.0653, 0.774], ["O", 0.4005, 0.0965, 0.6836], ["O", 0.3285, 0.3605, 0.7555], ["Be", 0.5868, 0.072, 0.9446], ["Be", 0.6179, 0.0115, 0.6599], ["Be", 0.7243, 0.1739, 0.6715], ["N", 0.0196, 0.1361, 0.8861], ["Be", 0.3627, 0.6695, 0.565], ["Be", 0.9435, 0.7379, 0.8411], ["O", 0.0323, 0.0266, 0.5436], ["O", 0.1758, 0.8289, 0.8942], ["O", 0.8789, 0.529, 0.8706], ["O", 0.3987, 0.8322, 0.7391], ["Be", 0.9893, 0.3555, 0.6532], ["Be", 0.7622, 0.6751, 0.6939], ["Be", 0.3403, 0.3127, 0.8666], ["Be", 0.2953, 0.478, 0.7457], ["O", 0.8001, 0.1229, 0.6317], ["O", 0.6466, 0.0942, 0.6934], ["O", 0.8663, 0.659, 0.942], ["O", 0.155, 0.7155, 0.5871], ["Be", 0.2139, 0.6463, 0.6237], ["Be", 0.8554, 0.8308, 0.5812], ["O", 0.9749, 0.8413, 0.7313], ["Be", 0.8829, 0.9515, 0.7269], ["Be", 0.8544, 0.223, 0.613], ["Be", 0.1405, 0.4066, 0.6143], ["O", 0.4778, 0.8611, 0.8072], ["Be", 0.4289, 0.3117, 0.7331], ["N", 0.3299, 0.7968, 0.5521], ["Be", 0.8579, 0.5605, 0.7546], ["O", 0.8039, 0.2286, 0.7086], ["Be", 0.4355, 0.3454, 0.6423], ["Be", 0.6455, 0.5219, 0.651], ["Be", 0.3473, 0.6759, 0.8325], ["N", 0.3254, 0.0553, 0.6141]]}, "structure_after_r2scan": {"lattice_angstrom": [[12.697, 0.0, 0.0], [0.0, 12.697, 0.0], [0.0, 0.0, 31.734]], "sites_fractional": [["Ga", 0.9995, 0.0121, 0.4893], ["In", 0.3043, 0.2783, 0.4991], ["Ga", 0.9869, 0.4837, 0.5047], ["In", 0.2703, 0.7633, 0.4913], ["Ga", 0.4845, 0.0026, 0.4895], ["In", 0.7627, 0.3081, 0.5055], ["Ga", 0.4906, 0.4783, 0.504], ["In", 0.707, 0.6622, 0.5163], ["Sb", 0.1201, 0.3653, 0.4571], ["Sb", 0.3858, 0.1351, 0.4413], ["Sb", 0.1084, 0.8677, 0.4487], ["Sb", 0.3901, 0.6164, 0.4491], ["Sb", 0.6098, 0.3733, 0.4464], ["Sb", 0.8681, 0.1417, 0.4532], ["Sb", 0.6153, 0.8539, 0.4587], ["Sb", 0.876, 0.6207, 0.456], ["Ga", 0.0017, 0.2516, 0.4018], ["In", 0.2465, 0.9974, 0.3993], ["Ga", 0.9873, 0.738, 0.4], ["In", 0.2428, 0.4948, 0.4025], ["Ga", 0.5078, 0.2525, 0.3946], ["In", 0.7406, 0.9915, 0.4045], ["Ga", 0.5013, 0.751, 0.4003], ["In", 0.7507, 0.5004, 0.4008], ["Sb", 0.1164, 0.125, 0.3501], ["Sb", 0.3836, 0.375, 0.3501], ["Sb", 0.1164, 0.625, 0.3501], ["Sb", 0.3836, 0.875, 0.3501], ["Sb", 0.6164, 0.125, 0.3501], ["Sb", 0.8836, 0.375, 0.3501], ["Sb", 0.6164, 0.625, 0.3501], ["Sb", 0.8836, 0.875, 0.3501], ["Ga", 0.0, 0.0, 0.3001], ["In", 0.25, 0.25, 0.3001], ["Ga", 0.0, 0.5, 0.3001], ["In", 0.25, 0.75, 0.3001], ["Ga", 0.5, 0.0, 0.3001], ["In", 0.75, 0.25, 0.3001], ["Ga", 0.5, 0.5, 0.3001], ["In", 0.75, 0.75, 0.3001], ["Sb", 0.1164, 0.375, 0.2501], ["Sb", 0.3836, 0.125, 0.2501], ["Sb", 0.1164, 0.875, 0.2501], ["Sb", 0.3836, 0.625, 0.2501], ["Sb", 0.6164, 0.375, 0.2501], ["Sb", 0.8836, 0.125, 0.2501], ["Sb", 0.6164, 0.875, 0.2501], ["Sb", 0.8836, 0.625, 0.2501], ["Ga", 0.0, 0.25, 0.2001], ["In", 0.25, 0.0, 0.2001], ["Ga", 0.0, 0.75, 0.2001], ["In", 0.25, 0.5, 0.2001], ["Ga", 0.5, 0.25, 0.2001], ["In", 0.75, 0.0, 0.2001], ["Ga", 0.5, 0.75, 0.2001], ["In", 0.75, 0.5, 0.2001], ["Sb", 0.1164, 0.125, 0.15], ["Sb", 0.3836, 0.375, 0.15], ["Sb", 0.1164, 0.625, 0.15], ["Sb", 0.3836, 0.875, 0.15], ["Sb", 0.6164, 0.125, 0.15], ["Sb", 0.8836, 0.375, 0.15], ["Sb", 0.6164, 0.625, 0.15], ["Sb", 0.8836, 0.875, 0.15], ["Ga", 0.9984, 0.0043, 0.1011], ["In", 0.2471, 0.2542, 0.0997], ["Ga", 0.9978, 0.5019, 0.1001], ["In", 0.2479, 0.7541, 0.0989], ["Ga", 0.5009, 0.9974, 0.0999], ["In", 0.7488, 0.2536, 0.0983], ["Ga", 0.5, 0.5009, 0.0995], ["In", 0.748, 0.75, 0.0996], ["Sb", 0.1041, 0.3708, 0.048], ["Sb", 0.3808, 0.1233, 0.0503], ["Sb", 0.119, 0.8913, 0.051], ["Sb", 0.393, 0.6386, 0.0488], ["Sb", 0.6274, 0.3924, 0.048], ["Sb", 0.892, 0.1316, 0.0482], ["Sb", 0.6034, 0.8653, 0.047], ["Sb", 0.8867, 0.6302, 0.0501], ["Ga", 0.0135, 0.2347, 0.9882], ["In", 0.2166, 0.0466, 0.9991], ["Ga", 0.9861, 0.7816, 0.0036], ["In", 0.2693, 0.4845, 0.0129], ["Ga", 0.526, 0.2343, 0.0118], ["In", 0.7859, 0.9572, 0.0167], ["Ga", 0.5159, 0.7289, 0.9861], ["In", 0.732, 0.5577, 0.9933], ["Be", 0.4569, 0.4632, 0.8701], ["O", 0.6206, 0.7294, 0.7062], ["Be", 0.1265, 0.5044, 0.6678], ["Be", 0.1678, 0.5465, 0.8251], ["N", 0.6885, 0.9348, 0.8337], ["Be", 0.5064, 0.7532, 0.607], ["O", 0.0567, 0.9664, 0.9399], ["O", 0.9251, 0.2175, 0.5782], ["N", 0.2803, 0.6892, 0.6637], ["Be", 0.4988, 0.5589, 0.7911], ["Be", 0.0017, 0.8984, 0.8204], ["O", 0.8112, 0.344, 0.6187], ["Be", 0.677, 0.8238, 0.5898], ["N", 0.442, 0.2399, 0.6142], ["Be", 0.8664, 0.0072, 0.6345], ["Be", 0.7198, 0.6679, 0.6115], ["N", 0.0093, 0.684, 0.8802], ["O", 0.0568, 0.81, 0.6565], ["Be", 0.468, 0.0358, 0.8848], ["Be", 0.6576, 0.8585, 0.7225], ["Be", 0.0831, 0.7479, 0.9129], ["O", 0.0768, 0.9699, 0.7942], ["O", 0.3915, 0.0342, 0.7687], ["N", 0.2107, 0.6692, 0.8312], ["O", 0.3674, 0.7501, 0.8688], ["Be", 0.7621, 0.3563, 0.7934], ["N", 0.3956, 0.3865, 0.534], ["Be", 0.155, 0.8749, 0.65], ["O", 0.6196, 0.1473, 0.9805], ["Be", 0.0624, 0.8002, 0.7598], ["N", 0.1845, 0.5249, 0.7725], ["Be", 0.6509, 0.8979, 0.8824], ["Be", 0.0254, 0.9411, 0.5856], ["Be", 0.0721, 0.298, 0.7007], ["O", 0.1121, 0.3837, 0.669], ["Be", 0.4597, 0.4786, 0.6995], ["Be", 0.211, 0.6629, 0.7787], ["O", 0.8255, 0.757, 0.8282], ["Be", 0.4618, 0.5471, 0.6179], ["O", 0.1251, 0.1498, 0.6023], ["Be", 0.4824, 0.2136, 0.8451], ["O", 0.1086, 0.591, 0.6975], ["N", 0.5881, 0.0539, 0.613], ["Be", 0.457, 0.9262, 0.7652], ["O", 0.509, 0.4764, 0.8267], ["Be", 0.1642, 0.9122, 0.9282], ["N", 0.474, 0.3551, 0.6917], ["O", 0.5359, 0.8527, 0.5733], ["O", 0.2662, 0.9485, 0.9497], ["O", 0.5165, 0.4804, 0.9126], ["Be", 0.9969, 0.5523, 0.8779], ["O", 0.4869, 0.0915, 0.8433], ["O", 0.6353, 0.7371, 0.7951], ["Be", 0.3699, 0.9032, 0.9342], ["O", 0.1577, 0.3686, 0.9305], ["Be", 0.4159, 0.2016, 0.9306], ["O", 0.0516, 0.5507, 0.5496], ["O", 0.8321, 0.2545, 0.7898], ["Be", 0.1354, 0.4066, 0.7764], ["Be", 0.7589, 0.9424, 0.9246], ["Be", 0.9508, 0.8304, 0.6818], ["O", 0.6684, 0.3216, 0.5587], ["N", 0.9491, 0.3067, 0.9438], ["O", 0.6446, 0.9857, 0.9221], ["Be", 0.3716, 0.6092, 0.68], ["Be", 0.9402, 0.4246, 0.7377], ["O", 0.9176, 0.0668, 0.7417], ["O", 0.1555, 0.922, 0.6006], ["O", 0.6837, 0.3986, 0.6968], ["Be", 0.8062, 0.4514, 0.6533], ["N", 0.998, 0.2167, 0.6751], ["Be", 0.3263, 0.0013, 0.6619], ["Be", 0.2444, 0.7899, 0.86], ["Be", 0.8265, 0.7712, 0.9395], ["Be", 0.8667, 0.651, 0.6482], ["Be", 0.6879, 0.9295, 0.7826], ["Be", 0.9366, 0.953, 0.9454], ["Be", 0.785, 0.1409, 0.9028], ["O", 0.9622, 0.6332, 0.6197], ["O", 0.5761, 0.7933, 0.8764], ["O", 0.9958, 0.5171, 0.93], ["Be", 0.274, 0.408, 0.9206], ["O", 0.2736, 0.1702, 0.5476], ["Be", 0.9801, 0.6414, 0.9359], ["Be", 0.2099, 0.8175, 0.5787], ["Be", 0.3482, 0.7974, 0.6631], ["N", 0.576, 0.5502, 0.7496], ["O", 0.8717, 0.9487, 0.6777], ["Be", 0.7816, 0.1762, 0.76], ["Be", 0.681, 0.7283, 0.889], ["Be", 0.9161, 0.3456, 0.5773], ["O", 0.6325, 0.3416, 0.7754], ["Be", 0.4211, 0.8753, 0.5544], ["Be", 0.8042, 0.8672, 0.8513], ["Be", 0.7936, 0.3527, 0.7128], ["O", 0.8165, 0.4288, 0.756], ["Be", 0.7127, 0.0322, 0.6075], ["Be", 0.0067, 0.5366, 0.5966], ["O", 0.9175, 0.9366, 0.8504], ["N", 0.8377, 0.7564, 0.6746], ["N", 0.879, 0.8621, 0.9748], ["Be", 0.0376, 0.4033, 0.9361], ["Be", 0.5973, 0.2194, 0.7707], ["Be", 0.8588, 0.4066, 0.8554], ["N", 0.7853, 0.6583, 0.7484], ["Be", 0.6859, 0.3345, 0.6087], ["Be", 0.0825, 0.5632, 0.7428], ["O", 0.3521, 0.5281, 0.7144], ["Be", 0.7446, 0.5245, 0.8631], ["Be", 0.5933, 0.3308, 0.6776], ["Be", 0.9725, 0.2498, 0.8966], ["N", 0.1553, 0.3207, 0.8126], ["N", 0.6092, 0.6367, 0.9635], ["Be", 0.6286, 0.0525, 0.7398], ["N", 0.3032, 0.2253, 0.9078], ["Be", 0.6, 0.3887, 0.8237], ["Be", 0.408, 0.1123, 0.8054], ["O", 0.569, 0.2894, 0.8553], ["Be", 0.3844, 0.1425, 0.6386], ["Be", 0.1573, 0.5948, 0.5668], ["Be", 0.5857, 0.8211, 0.8253], ["Be", 0.2058, 0.2311, 0.5801], ["Be", 0.0946, 0.7111, 0.8431], ["N", 0.6155, 0.5289, 0.5276], ["O", 0.6188, 0.446, 0.6119], ["O", 0.2747, 0.5702, 0.5573], ["O", 0.3961, 0.4391, 0.6111], ["N", 0.7736, 0.9211, 0.6048], ["Be", 0.0672, 0.3743, 0.8451], ["O", 0.9984, 0.4074, 0.6072], ["O", 0.5011, 0.2893, 0.9517], ["Be", 0.2785, 0.2997, 0.7984], ["O", 0.8963, 0.4096, 0.6864], ["Be", 0.2779, 0.159, 0.8625], ["N", 0.505, 0.57, 0.6665], ["N", 0.7628, 0.7336, 0.5697], ["Be", 0.4211, 0.1081, 0.7317], ["Be", 0.5592, 0.6231, 0.7076], ["O", 0.6403, 0.2511, 0.6443], ["Be", 0.183, 0.6871, 0.7], ["Be", 0.9106, 0.0467, 0.8741], ["Be", 0.3507, 0.0856, 0.567], ["Be", 0.1963, 0.2482, 0.9356], ["Be", 0.8962, 0.2197, 0.828], ["O", 0.6258, 0.7386, 0.6238], ["O", 0.9712, 0.5366, 0.7547], ["O", 0.5807, 0.9397, 0.7499], ["Be", 0.0229, 0.7462, 0.6119], ["O", 0.8895, 0.3958, 0.5324], ["Be", 0.1983, 0.0424, 0.6025], ["Be", 0.0003, 0.1185, 0.5763], ["O", 0.4412, 0.8077, 0.9471], ["Be", 0.2726, 0.8315, 0.7292], ["Be", 0.4627, 0.7989, 0.8965], ["O", 0.811, 0.121, 0.8542], ["Be", 0.38, 0.876, 0.8432], ["O", 0.082, 0.494, 0.8511], ["O", 0.263, 0.8887, 0.8291], ["O", 0.1943, 0.0842, 0.8449], ["O", 0.2101, 0.3531, 0.5837], ["N", 0.761, 0.8276, 0.9027], ["Be", 0.6821, 0.31, 0.8748], ["Be", 0.3075, 0.4479, 0.5697], ["O", 0.0134, 0.1593, 0.8045], ["O", 0.4163, 0.9272, 0.8878], ["Be", 0.8631, 0.5308, 0.9249], ["O", 0.151, 0.5331, 0.6209], ["Be", 0.4299, 0.7622, 0.7789], ["N", 0.9509, 0.3213, 0.8546], ["Be", 0.6278, 0.2383, 0.9462], ["O", 0.3458, 0.4305, 0.96], ["N", 0.1308, 0.1607, 0.9645], ["N", 0.7298, 0.2517, 0.9176], ["Be", 0.5968, 0.5706, 0.9195], ["O", 0.9803, 0.0393, 0.6181], ["Be", 0.5284, 0.979, 0.5804], ["Be", 0.7612, 0.7592, 0.7863], ["N", 0.1787, 0.7532, 0.7443], ["O", 0.6526, 0.8972, 0.6739], ["N", 0.435, 0.0044, 0.5438], ["N", 0.3559, 0.2271, 0.8282], ["Be", 0.08, 0.1296, 0.8466], ["Be", 0.4598, 0.4086, 0.9441], ["O", 0.0582, 0.7182, 0.9591], ["O", 0.339, 0.4235, 0.8775], ["Be", 0.1878, 0.9789, 0.8201], ["Be", 0.6337, 0.4375, 0.7414], ["Be", 0.0396, 0.1388, 0.6395], ["O", 0.8477, 0.03, 0.9242], ["O", 0.4103, 0.6488, 0.7958], ["Be", 0.7163, 0.0641, 0.8249], ["O", 0.0441, 0.3404, 0.7468], ["N", 0.7707, 0.873, 0.7505], ["Be", 0.6582, 0.6474, 0.7631], ["O", 0.028, 0.7788, 0.8106], ["Be", 0.6353, 0.443, 0.5632], ["O", 0.4731, 0.0951, 0.9277], ["Be", 0.58, 0.7942, 0.665], ["Be", 0.069, 0.0873, 0.9285], ["Be", 0.8202, 0.3343, 0.9398], ["Be", 0.0588, 0.265, 0.7893], ["O", 0.787, 0.4516, 0.9468], ["Be", 0.8467, 0.7734, 0.7303], ["Be", 0.9112, 0.1615, 0.7068], ["Be", 0.4287, 0.3333, 0.5799], ["O", 0.4814, 0.2053, 0.7527], ["Be", 0.5563, 0.1789, 0.6196], ["N", 0.7551, 0.5756, 0.6498], ["O", 0.4602, 0.8117, 0.6495], ["O", 0.2627, 0.8965, 0.6775], ["N", 0.731, 0.4045, 0.8428], ["O", 0.4514, 0.6475, 0.5899], ["O", 0.968, 0.8335, 0.5821], ["O", 0.6744, 0.6065, 0.8841], ["N", 0.6784, 0.1169, 0.7785], ["Be", 0.7783, 0.8716, 0.6582], ["Be", 0.0023, 0.0601, 0.7767], ["O", 0.3882, 0.0913, 0.6859], ["O", 0.3228, 0.3545, 0.7574], ["Be", 0.5798, 0.0644, 0.9472], ["Be", 0.6067, 0.0077, 0.6615], ["Be", 0.7155, 0.169, 0.6729], ["N", 0.0104, 0.1293, 0.888], ["Be", 0.3515, 0.666, 0.5655], ["Be", 0.9333, 0.7312, 0.8427], ["O", 0.0239, 0.0259, 0.5443], ["O", 0.168, 0.8204, 0.897], ["O", 0.8686, 0.5232, 0.8723], ["O", 0.3895, 0.8267, 0.7407], ["Be", 0.9776, 0.3517, 0.6543], ["Be", 0.7486, 0.6729, 0.6956], ["Be", 0.333, 0.3055, 0.8684], ["Be", 0.291, 0.4727, 0.7484], ["O", 0.7904, 0.1188, 0.6331], ["O", 0.6368, 0.0906, 0.6946], ["O", 0.8568, 0.6518, 0.9442], ["O", 0.1479, 0.7138, 0.5913], ["Be", 0.203, 0.6478, 0.6282], ["Be", 0.8465, 0.8293, 0.5812], ["O", 0.9653, 0.8335, 0.7328], ["Be", 0.8705, 0.948, 0.7287], ["Be", 0.8435, 0.2193, 0.6143], ["Be", 0.1296, 0.4036, 0.6139], ["O", 0.4687, 0.8558, 0.809], ["Be", 0.4245, 0.3071, 0.7343], ["N", 0.3198, 0.7938, 0.5534], ["Be", 0.8513, 0.5554, 0.7561], ["O", 0.7971, 0.2206, 0.7106], ["Be", 0.4275, 0.3441, 0.6447], ["Be", 0.6303, 0.5281, 0.6479], ["Be", 0.3397, 0.6681, 0.8349], ["N", 0.3165, 0.0516, 0.6154]]}, "definitions": "The barrier for holes is the channel's valence edge less the insulator's, and that for electrons is the insulator's conduction edge less the channel's. By our own rule, the glass's valence edge passes over one filled level for every 20 anions, which in oxides usually puts it 0.2 to 0.7 eV under the highest, and with nitrogen can put it further. Its conduction edge passes over up to as many empty levels that are spread over fewer than ten atoms.", "notes_on_the_results": {"caveats": ["The channel has next to no gap in this calculation, and any that the real one has would lower the barrier for electrons."]}, "run_times": ["r²SCAN and HSE06 on the channel's crystal in our DFT code (8 atoms): 296 s on 16 vCPUs (Intel Xeon).", "melt, quench and vibrations of the glass with PET-MAD, 6 runs (161 atoms): 1,662 to 3,516 s each on 4 vCPUs (AMD EPYC, Intel Xeon).", "r²SCAN relaxation of the glass in our DFT code, 6 runs (161 atoms): 75 to 212 s each on 16 vCPUs (AMD EPYC).", "levels of the glass in our DFT code, once with HSE06 and twice with dielectric-dependent PBE0, 6 runs (161 atoms): 147 to 275 s each on 16 vCPUs (AMD EPYC).", "melt and quench of the insulator on the channel with PET-MAD, 10 runs (340 atoms): 955 to 3,352 s each on 16 vCPUs (AMD EPYC, Intel Xeon).", "r²SCAN relaxation of the stack in our DFT code, 10 runs (340 atoms): 241 to 837 s each on 16 vCPUs (AMD EPYC, Intel Xeon)."]}